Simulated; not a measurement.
{"formula": "Ba2CaAl2Sb4", "space_group": "C2/m", "property": "Bader charges", "method": {"name": "r²SCAN+rVV10, with Bader's analysis of the density", "program": "our DFT code", "known_error": "In our tests on over 100 crystals, our DFT code's and VASP's mean charges of an element differed by 0.01 e in the median, and by about 0.3 e at most, in perchlorates, where our DFT code's match a calculation with all the electrons."}, "notes": ["Sites are numbered by element in the order of the structure's list, and are given only where an element's atoms differ by 0.05 e or more.", "A Bader charge is not an oxidation state: in a salt it's usually smaller, and in an alloy it also counts how the atoms share the space.", "Our own script averages the atoms' charges, and gives any maximum of the density on a bond between two like atoms of a non-metal or metalloid to those atoms.", "The values leave out spin–orbit coupling."], "caution": "The crystal's structure or ground state is in some doubt; see the notes after the results.", "values": {"mean_charges_e": {"Ba": 1.31, "Ca": 1.41, "Al": 1.62, "Sb": -1.82}, "charges_of_unlike_sites_e": {"Sb1": -1.85, "Sb2": -1.79}, "mean_basin_volumes_Å3": {"Ba": 30.0, "Ca": 14.8, "Al": 11.2, "Sb": 48.0}}, "structure": {"cell": {"a": 16.791, "b": 4.419, "c": 8.254, "beta": 109.37}, "sites": [["Ba", "4i", 0.1247, 0, 0.5513], ["Ca", "2a", 0, 0, 0], ["Al", "4i", 0.3312, 0, 0.0232], ["Sb", "4i", 0.2098, 0, 0.189], ["Sb", "4i", 0.4807, 0, 0.2566]], "relaxed_in": "r²SCAN+rVV10", "starting_structure": "a calculated one from the Alexandria database"}, "ground_state": {"method": "r²SCAN+rVV10", "program": "our DFT code", "energy_above_hull_meV_per_atom": 3, "magnetic_order": "none"}, "notes_on_the_results": {"notes": ["The remaining notes are on the crystal's structure and ground state.", "In r²SCAN+rVV10, a gap as narrow as this crystal's is often half the real one, or less."]}, "run_times": {"this_property": ["Our DFT code, r²SCAN+rVV10 single point with Bader charges (9 atoms, 144 k-points): 29 s on 4 vCPUs (AMD EPYC)."]}}